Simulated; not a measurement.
{"formula": "Cs2Ag2TiS4", "space_group": "P4_2/mcm", "property": "relaxed structure and ground state", "method": {"name": "PBEsol", "program": "VASP 6.6.1", "in_general": "The crystal is relaxed with density functional theory in VASP, a plane-wave PAW code, using PBEsol, a GGA functional, with spin. DFT starts from a learned potential's guess (PET-MAD or PET-OMat) where that lies near the starting structure, and from the starting structure too where the guess goes far. A few collinear magnetic orders are tried wherever a moment survives, and the relaxation keeps the starting symmetry unless such an order lowers it. All this is at 0 K, for perfectly ordered crystals, without zero-point energy, spin–orbit coupling, a Hubbard U or long-range dispersion forces. VASP gives the energies, forces and stresses, and our own optimiser moves the atoms and the cell, with the stress corrected for the finite cutoff."}, "values": {"volume_Å3_per_atom": 26.6, "density_g_per_cm3": 4.56, "formation_energy_eV_per_atom": -1.044, "band_gap_eV": 1.45, "least_direct_gap_eV": 1.84, "magnetic_order": "none"}, "structure": {"cell": {"a": 5.934, "c": 13.6}, "sites": [["Cs", "4i", 0.2675, 0.2675, 0], ["Ag", "4e", 0, 0.5, 0.25], ["Ti", "2b", 0, 0, 0.25], ["S", "8o", 0.218, 0.218, 0.3508]], "relaxed_in": "PBEsol", "starting_structure": "a measured one from the Crystallography Open Database", "before_relaxation": {"space_group": "P4_2/mcm", "cell": {"a": 6.024, "c": 13.566}, "sites": [["Cs", "4i", 0.2714, 0.2714, 0], ["Ag", "4e", 0, 0.5, 0.25], ["Ti", "2b", 0, 0, 0.25], ["S", "8o", 0.2148, 0.2148, 0.3519]]}}, "measured": ["Measured at 153 K: a = 6.024 Å and c = 13.566 Å (Huang and Ibers, Inorganic Chemistry, 2001; COD 4319682). The relaxed volume is 2.7% smaller. In the measured cell, the relaxed fractional coordinates put every atom within 0.04 Å of its measured place."], "notes_on_the_results": {"notes": ["Relaxed Cs₂Ag₂TiS₄: space group P4_2/mcm, 18 atoms in the primitive cell, 26.60 Å³ per atom, 4.56 g/cm³", "Neighbours: Cs has 8 S (4 at 3.54 and 4 at 3.68 Å) [CsS₈ cube]. Ag has 4 S at 2.52 Å and 2 Ti at 2.97 Å [AgS₄ tetrahedron, angles 97 to 118°]. Ti has 4 S at 2.29 Å and 4 Ag at 2.97 Å [TiS₄ tetrahedron]. S has 1 Ti at 2.29 Å, 2 Ag at 2.52 Å and 4 Cs (2 at 3.54 and 2 at 3.68 Å). The shortest Cs–Cs distance is 3.90 Å and Cs–Ag 4.00 Å.", "Formation energy: −1.044 eV per atom, from bcc Cs (space group Im-3m), fcc Ag (space group Fm-3m), ω-Ti (space group P6/mmm; PBEsol puts this form 14 meV per atom lower than hcp Ti) and orthorhombic S₈ (space group Fddd).", "Magnetism: no moments survive from a start with parallel spins.", "Band gap (PBEsol): 1.45 eV, indirect, from M to Γ. The least direct gap is 1.84 eV, at M."]}, "run_times": {"this_calculation": ["VASP, PBEsol single point, 2 runs (18 atoms): 65 s (75 k-points) and 88 s (18 k-points, spin-polarised, light settings) on 32 vCPUs (AMD EPYC).", "The learned potential PET-OMat, finite-difference Hessian to precondition DFT's relaxation (18 atoms): 10 s on 4 vCPUs (AMD EPYC).", "VASP, PBEsol relaxation (18 atoms, 18 k-points, 4 steps): 2.7 min on 32 vCPUs (Intel Xeon).", "VASP, PBEsol single point with band energies (18 atoms, 18 k-points, bands at 41 k-points): 2.0 min on 32 vCPUs (AMD EPYC).", "Together these used 3.9 vCPU-hours."]}}